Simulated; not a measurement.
{"formula": "MgCdTe2", "space_group": "R3m", "property": "point defect", "of": {"defect": "In on Cd's site"}, "method": {"name": "HSE06 supercell at one k-point, with the atoms held where r²SCAN+rVV10 left them after a search in PBEsol, and corrected for its size", "program": "VASP 6.6.1, with our DFT code for the band gap and the permittivities, and pydefect 0.10.1 for the correction", "known_error": "Twenty donors' levels were 0.13 eV from measured ones on average, but the eight deeper than 0.1 eV were 0.3 off and the worst 1.2."}, "notes": ["Charges from +1 to −1 were calculated, in a supercell of 48 atoms whose images lie 12.1 Å apart. There, at one mean-value k-point, away from Γ, VASP relaxed ten defect structures with PBEsol, and then, with r²SCAN+rVV10, the best at each charge that the defect held. A relaxation stops, often at its first step in the second functional, once it is predicted to gain under 4 meV more in the first or 8 meV in the second, and that gain is counted. One that runs out of steps may have up to 50 meV left. The size correction (after Kumagai and Oba) uses a static permittivity of 8.6 to 8.7 by axis.", "The remaining notes are on the crystal's structure and ground state.", "The gap in r²SCAN+rVV10 is typically 20 to 30% too narrow, by our tests.", "With spin–orbit coupling a gap in r²SCAN+rVV10 is usually too narrow, so it needn't be nearer the real one than the gap without."], "caution": "Some of these results are doubtful; see the notes after them.", "structure": {"cell": {"a": 4.585, "c": 22.399}, "sites": [["Mg", "3a", 0, 0, 0], ["Cd", "3a", 0, 0, 0.4986], ["Te", "3a", 0, 0, 0.3725], ["Te", "3a", 0, 0, 0.8755]], "relaxed_in": "r²SCAN+rVV10", "starting_structure": "a calculated one from the Alexandria database"}, "values": {"host_band_gap_eV": 2.22, "stable_charges": null, "transition_levels": [{"charges": "+1/-1", "above_valence_band_eV": null, "below_conduction_band_eV": null}]}, "ground_state": {"method": "r²SCAN+rVV10", "program": "our DFT code", "energy_above_hull_meV_per_atom": 2, "magnetic_order": "none"}, "notes_on_the_results": {"notes": ["VASP then ran HSE06 on four of the defect's structures and on the perfect cell, with the atoms held. Those are the states that were stable in r²SCAN or might become so, and the hybrid hasn't tested any other charge. The valence-band top is the perfect cell's highest level, moved by r²SCAN's step from its k-point to the true top, and the gap of 2.2 eV is HSE06's by our DFT code. These values leave out spin–orbit coupling, which narrows the ground state's gap by 0.26 eV.", "As the Fermi level rises through the gap, the defect's charge seems to go from +1 to −1. (+1/−1) isn't settled: at a charge of 0, the study in r²SCAN, with self-interaction taken out, traps its electron, and the hybrid binds it less than that study does, and by under 0.6 eV if at all, on a structure from that study. Whatever that state's energy, the charges +1 and −1 cross 2.04 eV above the valence-band top and 0.18 eV below the conduction-band bottom, so the donor level is at least that deep. The charge of −1 may not be stable at all, since the state at a charge of 0 may lie lower.", "Counting from the valence-band top, the study from r²SCAN+rVV10's energies, in the same gap, has (+1/0) at 1.78 eV; (0/−1) unsettled at 2.12 eV. That study's energy at a charge of 0 isn't plain r²SCAN's, whose self-interaction tends to spread a carrier. The trapped electron's energy is taken from its orbital, as calculated in the same structure without that carrier. Not all of that study's levels are settled.", "At a charge of +1, it has 4 Te at 2.80 Å, where Cd had 4 Te at 2.82 Å. At a charge of −1, it has 3 Te at 3.03 to 3.08 Å, 1 Mg at 3.15 Å and 2 Cd at 3.31 Å, where Cd had 4 Te at 2.82 Å (of which 1 Te is now 4.33 Å away), and lies 2.0 Å off the site.", "With self-interaction taken out, the study in r²SCAN traps an electron 0.44 eV from the conduction-band bottom, at a charge of 0. Methods can differ by half an eV or more on such a carrier, even on one structure.", "These further numbers aren't settled. A state at a charge of 0 isn't counted, since a carrier is bound less than in r²SCAN with its self-interaction taken out. If it is counted, then by HSE06's own states, at +1, 0 and −1, the metastable (+1/0) lies 0.15 eV below the conduction-band bottom.", "At a charge of −1 it has moved so far that it is really an interstitial beside a vacancy. Only the nearest neighbours are listed, so longer bonds may be left out."]}, "run_times": {"this_property": ["Our DFT code, r²SCAN single point, 2 runs (4 atoms): 4 s (64 k-points) and 8 s (256 k-points) on 4 vCPUs (AMD EPYC).", "Our DFT code, r²SCAN single point with band energies, 3 runs (4 atoms): from 4 s (196 k-points, bands at 4 k-points) to 11 s (64 k-points, bands at 68 k-points) on 4 vCPUs (AMD EPYC), summing to 20 s.", "Our DFT code, HSE06 single point (4 atoms, 64 k-points): 15 s on 16 vCPUs (AMD EPYC).", "Our DFT code, r²SCAN DFPT Γ-point phonons, permittivity and Born charges with their ground state (4 atoms, 108 k-points, 500-point k-mesh for the density and further k-points of its own for the field's response): 48 s on 4 vCPUs (AMD EPYC).", "pydefect, finite-size charge corrections, 15 runs: 2 to 3 s each on 4 vCPUs, summing to 35 s.", "Its runs, timed or not, include those on the perfect crystal, and the semilocal search for the defect's structures."]}}